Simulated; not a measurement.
{"formula": "TlGeRuO6", "space_group": "P312", "property": "Bader charges", "method": {"name": "r²SCAN, with Bader's analysis of the density", "program": "our DFT code", "known_error": "In our tests on over 100 crystals, our DFT code's and VASP's mean charges of an element differed by 0.01 e in the median, and by about 0.3 e at most, in perchlorates, where our DFT code's match a calculation with all the electrons."}, "notes": ["A Bader charge is not an oxidation state: in a salt it's usually smaller, and in an alloy it also counts how the atoms share the space.", "Our own script averages the atoms' charges, and gives any maximum of the density on a bond between two like atoms of a non-metal or metalloid to those atoms.", "The values leave out spin–orbit coupling.", "The remaining notes are on the crystal's structure and ground state.", "The magnetic orders were compared without spin–orbit coupling, which is strong on Ru, and can change which is lowest.", "r²SCAN can choose the wrong magnetic order, or give one to a crystal that really has none."], "caution": "The crystal's structure or ground state is in some doubt; see the notes after the results.", "structure": {"cell": {"a": 5.07, "c": 4.707}, "sites": [["Tl", "1a", 0, 0, 0], ["Ge", "1d", "1/3", "2/3", 0.5], ["Ru", "1f", "2/3", "1/3", 0.5], ["O", "6l", 0.0073, 0.3713, 0.2794]], "relaxed_in": "r²SCAN", "starting_structure": "a calculated one from the Alexandria database"}, "values": {"mean_charges_e": {"Tl": 1.75, "Ge": 2.53, "Ru": 2.15, "O": -1.07}, "mean_basin_volumes_Å3": {"Tl": 15.6, "Ge": 6.1, "Ru": 9.8, "O": 12.2}}, "ground_state": {"method": "r²SCAN", "program": "our DFT code", "energy_above_hull_meV_per_atom": 7, "magnetic_order": "antiferromagnetic"}, "notes_on_the_results": {"notes": ["The remaining notes are on the crystal's structure and ground state.", "A non-collinear magnetic order, of which none was calculated, is likely to be lower.", "Without a U, the gap in r²SCAN of a compound with moments on an open d shell can be several times too narrow."]}, "run_times": {"this_property": ["Our DFT code, r²SCAN single point with Bader charges (18 atoms, 180 k-points, spin-polarised): 34 s on 16 vCPUs (Intel Xeon)."]}}